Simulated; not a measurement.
{"formula": "PdC10N2H10Cl6", "space_group": "P-1", "property": "band gap under pressure", "method": {"name": "r²SCAN+rVV10, from cells of slightly less and more volume with the shape and atoms relaxed, at 0 K", "program": "dft", "known_error": "In our tests of r²SCAN on nine mostly stiff crystals without moments, the gap's dE/d ln V was on average 1.0 eV from the measured one and its dE/dP 7 meV per GPa, though a soft crystal's error per GPa can be many times that."}, "notes": ["Its molecules, chains or layers are only weakly bound to one another, so the modulus, and any slope per GPa, is rough.", "The remaining notes are on the crystal's structure and ground state.", "In a crystal of molecules, the gap in r²SCAN+rVV10 was typically 35 to 45% narrower than by G₀W₀ in our tests."], "caution": "Some of these results are doubtful; see the notes after them.", "values": {"gap_slope_with_pressure_meV_per_GPa": -33.9, "gap_slope_with_log_volume_eV": 0.41, "least_direct_gap_slope_with_log_volume_eV": 0.02, "hydrostatic_bulk_modulus_GPa": 12.1}, "structure": {"cell": {"a": 6.833, "b": 7.185, "c": 8.582, "alpha": 111.91, "beta": 93.11, "gamma": 95.44}, "sites": [["N", "2i", 0.2151, 0.647, 0.2304], ["H", "2i", 0.0905, 0.6232, 0.4372], ["H", "2i", 0.175, 0.9945, 0.6106], ["H", "2i", 0.1773, 0.4944, 0.1605], ["H", "2i", 0.346, 0.6771, 0.0289], ["H", "2i", 0.4361, 0.0528, 0.1812], ["Pd", "1a", 0, 0, 0], ["C", "2i", 0.1652, 0.7266, 0.3888], ["C", "2i", 0.2098, 0.9305, 0.481], ["C", "2i", 0.3025, 0.0493, 0.4034], ["C", "2i", 0.3119, 0.7571, 0.1564], ["C", "2i", 0.3579, 0.9633, 0.2407], ["Cl", "2i", 0.1085, 0.7347, 0.7842], ["Cl", "2i", 0.2124, 0.2272, 0.936], ["Cl", "2i", 0.3479, 0.3059, 0.5117]], "relaxed_in": "r²SCAN+rVV10", "starting_structure": "a measured one from the Crystallography Open Database"}, "ground_state": {"method": "r²SCAN+rVV10", "program": "dft", "energy_above_hull_meV_per_atom": 200, "band_gap_eV": 2.08, "magnetic_order": "none"}, "notes_on_the_results": {"notes": ["With 2% less and more volume (steps of 0.02 in ln V), and the shape and atoms relaxed, the pressure changes by +0.26 and −0.22 GPa, which is a bulk modulus of 12.1 GPa. Each 1% of volume changes a by 0.23%, b by 0.65% and c by 0.44%, and the angles too.", "The r²SCAN+rVV10 gap changes by −9 meV when squeezed and by +7 meV when stretched, so dE/d ln V is 0.41 eV and dE/dP is −33.9 meV per GPa.", "The least direct gap changes by −2 meV when squeezed and by −1 meV when stretched, so its dE/d ln V is 0.02 eV and its dE/dP is −1.3 meV per GPa. The two sides differ, so that slope is rough.", "A slope of under 1 eV in the volume is within the method's error, so even its sign is unsure."]}, "run_times": {"this_property": ["r²SCAN+rVV10 relaxation in a fixed cell, 11 runs (29 atoms, 120 k-points): from 13 s (1 step) to 92 s (7 steps) on 16 vCPUs, summing to 8.8 min.", "r²SCAN+rVV10 single point with band energies, 3 runs (29 atoms, bands at 54 k-points): from 7 s (30 k-points) to 28 s (32 k-points) on 16 vCPUs, summing to 43 s.", "Together these used 2.6 vCPU-hours."]}}